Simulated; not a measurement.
{"formula": "SrMnHfN3", "space_group": "P2_1/m", "property": "electronic permittivity and Born charges", "method": {"name": "HSE06 perturbation theory, with the ions held, on the structure from r²SCAN, in its magnetic order", "program": "dft", "known_error": "In our tests of HSE06 on 15 magnetic insulators, beside four in which it gave no value or didn't finish, the electronic permittivity was typically 6% from the measured one, and no crystal's mean error was much over 10%, except in two compounds of Eu, whose values were 20 and 51% too high."}, "notes": ["The indices and the reflectance, at normal incidence, hold well below the gap and above the vibrations, and the polarisability is by Clausius and Mossotti's relation. A single permittivity is a mean over directions, and the single index and the reflectance follow from the mean electronic permittivity. The principal indices are listed lowest first, and the birefringence is their spread.", "Tensors have x along a and y in the plane of a and b, and a Born tensor is that of the atom at its site's listed position, with a row for each direction of the field. An element's sites are numbered in the structure's order.", "The structure's stability wasn't tested in HSE06.", "The values leave out spin–orbit coupling.", "The remaining notes are on the crystal's structure and ground state.", "r²SCAN can choose the wrong magnetic order, or give one to a crystal that really has none."], "caution": "Some of these results are doubtful; see the notes after them.", "values": {"electronic_permittivity": 6.73, "refractive_index": 2.59, "principal_refractive_indices": [2.167, 2.744, 2.82], "birefringence": 0.653, "reflectance_below_the_gap": 0.197, "electronic_polarisability_Å3_per_formula_unit": 14.3, "electronic_permittivity_tensor": [[5.36, 0, 1.2], [0, 7.95, 0], [1.2, 0, 6.87]], "born_charges_e": [{"site": "Sr", "mean": 2.61, "tensor": [[3.08, 0, -0.65], [0, 2.24, 0], [-0.95, 0, 2.5]]}, {"site": "Mn", "mean": 1.74, "tensor": [[0.62, 0, 0.47], [0, 2.49, 0], [0.36, 0, 2.1]]}, {"site": "Hf", "mean": 4.85, "tensor": [[4.23, 0, 1.96], [0, 5.84, 0], [2.54, 0, 4.5]]}, {"site": "N1", "mean": -3.2, "tensor": [[-2.91, 0, -0.46], [0, -3.12, 0], [-0.14, 0, -3.57]]}, {"site": "N2", "mean": -3.53, "tensor": [[-3.55, 0, -0.65], [0, -3.91, 0], [-0.93, 0, -3.14]]}, {"site": "N3", "mean": -2.46, "tensor": [[-1.46, 0, -0.67], [0, -3.52, 0], [-0.87, 0, -2.4]]}]}, "structure": {"cell": {"a": 7.016, "b": 3.436, "c": 7.839, "beta": 104.54}, "sites": [["Sr", "2e", 0.1871, 0.25, 0.1952], ["Mn", "2e", 0.0852, 0.25, 0.6059], ["Hf", "2e", 0.6551, 0.25, 0.1387], ["N", "2e", 0.1303, 0.25, 0.8553], ["N", "2e", 0.5534, 0.25, 0.8633], ["N", "2e", 0.8314, 0.25, 0.435]], "relaxed_in": "r²SCAN", "starting_structure": "a calculated one from the Alexandria database"}, "ground_state": {"method": "r²SCAN", "program": "dft", "energy_above_hull_meV_per_atom": 100, "magnetic_order": "antiferromagnetic"}, "notes_on_the_results": {"notes": ["Those differ slightly, which adds to the error of any difference between the runs, and can by itself fail a check.", "The field's first k-mesh was too coarse, so HSE06's response is from a finer one.", "Where the gap without exact exchange is narrow or closed, as it is here, HSE06's electronic permittivity can be far off.", "The remaining notes are on the crystal's structure and ground state.", "Calculated moments can open a gap as narrow as this crystal's in one that is really a metal, as r²SCAN's do in TaSe₂, though a real gap may also be wider."]}, "run_times": {"this_property": ["HSE06 single point (12 atoms, 48 k-points, spin-polarised): 45 s on 16 vCPUs (AMD EPYC).", "HSE06 DFPT permittivity and Born charges with their ground state (12 atoms, 48 k-points, spin-polarised): 30 min on 32 vCPUs (Intel Xeon).", "PBEsol+U single point, 5 runs (12 atoms, spin-polarised): from 16 s (30 k-points, light settings) to 2.1 min (210 k-points) on 4 vCPUs (Intel Xeon), summing to 3.5 min.", "PBEsol+U search for the lowest filling of the orbitals, 2 runs (12 atoms, 18 k-points, spin-polarised, light settings): 15 to 30 s each on 4 vCPUs (Intel Xeon).", "PBEsol+U single point with band energies, 3 runs (12 atoms, 210 k-points, spin-polarised): from 18 s (bands at 9 k-points) to 34 s (bands at 35 k-points) on 16 vCPUs, summing to 73 s.", "HSE06 DFPT permittivity and Born charges with their ground state (12 atoms, 180 k-points, further k-points of its own for the field's response, spin-polarised): 64 min on 32 vCPUs (Intel Xeon).", "Together these used 51 vCPU-hours."]}}